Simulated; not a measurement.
{"formula": "LaTiO3", "space_group": "Pnma", "property": "a calculation that gave no result", "of": {"calculation": "a search for hops corrected in HSE06", "settings": {"ion": "La", "by": "vacancy", "directions": 1}}, "method": {"name": "a search for hops corrected in HSE06, for the crystal as relaxed in r²SCAN+U (U = 1.4 eV on Ti)", "program": "dft"}, "notes": ["The remaining notes are on the crystal's structure and ground state.", "r²SCAN+U can choose the wrong magnetic order, or give one to a crystal that really has none.", "A U can give moments to a compound with one d electron that really has none, as it does the metal SrVO₃, and VO₂, whose ions really pair."], "caution": "The crystal's structure or ground state is in some doubt; see the notes after the results.", "structure": {"cell": {"a": 5.637, "b": 7.963, "c": 5.621}, "sites": [["La", "4c", 0.0517, 0.25, 0.4922], ["Ti", "4a", 0, 0, 0], ["O", "4c", 0.4907, 0.25, 0.585], ["O", "8d", 0.1999, 0.5424, 0.7093]], "relaxed_in": "r²SCAN+U (U = 1.4 eV on Ti)", "starting_structure": "a measured one from the Crystallography Open Database"}, "ground_state": {"method": "r²SCAN+U", "program": "dft", "energy_above_hull_meV_per_atom": 0, "magnetic_order": "antiferromagnetic"}, "notes_on_the_results": {"notes": ["No barrier is given for La by vacancies, since in the saddle's supercell, atoms over 4.5 Å from the vacancy ended with their orbitals filled otherwise than in the perfect crystal. The search ran in the learned potential PET-OMat, in a supercell of 80 atoms that repeats every 11.2 Å, with the crystal's lattice held. The vacancy is made by removing La³⁺, against a uniform background charge. A real vacancy may take a lower charge than that. The lattice is r²SCAN+U's, and HSE06's own could give another barrier. r²SCAN+U by the DFT code ran first, and put the saddle that seems to limit the path at 2.82 eV, with no correction for the cell's size. That isn't HSE06's value. Energies are counted from the vacancy's lowest form, and the potential's values, with the same correction for the cell's size, are in brackets. Those come from structures that the potential relaxed and DFT didn't. The hop calculated in HSE06 is one of 4.04 Å along ⟨101⟩, with its saddle at 2.51 eV (2.44). The potential's own energies, on structures that it relaxed and DFT didn't, give 2.44 eV. Taken as they stand, DFT's give a path along a at 2.51 eV, which includes −0.20 eV for the cell's size, from structures that the potential relaxed and DFT didn't. That figure fails a check, so it may be far off, and doesn't count as a value. In the supercell the potential has 2.63 eV for the saddle that limits its own easiest path, and on the same structures, with no atom moved, a second potential, MACE-MPA-0, has 2.99 eV.", "The remaining notes are on the crystal's structure and ground state.", "The lowest calculated mixture of competing phases rests on the fitted energy of Ti, with which that metal's compounds are usually off by 0.1 eV for each of its atoms, and seldom by over 0.3. Alloys and other metal-rich compounds of Ti are left out in r²SCAN+U, and one of them might lower the mixture."]}, "run_times": {"this_calculation": ["HSE06 single point, 6 runs (spin-polarised): from 3.3 min (20 atoms, 24 k-points) to 25 min (79 atoms, 1 k-point, charged cell) on 16 vCPUs (AMD EPYC), summing to 1.7 h.", "r²SCAN+U single point, 9 runs (spin-polarised): from 15 s (20 atoms, 24 k-points) to 2.2 min (79 atoms, 1 k-point, charged cell) on 4 vCPUs (AMD EPYC), summing to 15 min.", "The learned potential PET-OMat, relaxations and nudged elastic bands for a vacancy's hops (79 atoms, at least 3 paths, minima and saddles relaxed again with 319 atoms): 2.6 min on 16 vCPUs (AMD EPYC).", "The learned potential PET-OMat, finite-difference Hessian to precondition DFT's steps, 2 runs (79 atoms): 45 to 53 s each on 4 vCPUs.", "Together these used 29 vCPU-hours."]}}